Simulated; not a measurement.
{"material": "amorphous SiO₂/largely crystalline HfO₂ with an oxide layer of 50% La and 50% Sr", "family": "dipole layers between amorphous silica and largely crystalline hafnia", "design": {"dopant": "La", "codopant": "Sr", "share": 50}, "added_cations_1e14_per_cm2": {"La": 3.63, "Sr": 3.63}, "method": "Learned potentials made this structure. NEP89 quenched the two films, and PET-MAD relaxed them, and then, with every mass set to 25 u, melted the middle of the stack at 5000 K, held it at 3200 K for 4.5 ps, cooled it to 1400 K in 9 ps and then to 100 K, and relaxed it. r²SCAN at 500 eV (PAW, Γ point, dipole correction) then relaxed it for up to 12 steps, towards 0.12 eV/Å. Atoms tagged 0 stayed where the potentials put them, and those tagged 2 moved as one body. The undoped stacks' and crystalline oxides' values were calculated beforehand in the DFT code, with the same PAW files. A threshold shift is the vacuum step of a blank, which is the same stack with a layer of HfO₂, less this stack's.", "check_against_measurements": "This method missed its check: for six elements, differences between mean shifts were 0.32 V off, where 0.25 was allowed and predicting no change gives 0.44. That supports a large change's direction, and not its size. The other quantities are unchecked. Measured with Sr alone, in other stacks: the most negative of five caps of unknown dose (Kirsch et al., Applied Physics Letters, 2008), whose shifts were 0.25 to 0.6 V in size (Sivasubramani et al., VLSI Symposium 2007).", "limits": "There is no silicon channel, gate metal or fixed charge, and the layer was put at the interface by hand. The potentials have no explicit long-range electrostatics. PET-MAD's energies favour large dipoles more than r²SCAN's do, so it probably exaggerates differences between layers. The slab's free faces can set its gap. The melt's height is fixed by an assumed volume for each oxide, which the added thickness mostly repeats.", "note": "This is one small glass. Its step scatters from glass to glass by 0.6 to 1.2 V, depending on the layer, so only the mean of many is a prediction. A state's shares are as the DFT code divides it among the atoms, and another division would give other shares.", "zero_of_the_shifts": "The blank only adds HfO₂ to HfO₂, which should shift nothing, yet its vacuum step lies 0.26 ± 0.05 V from that of the stack with no layer, for an unknown cause. So the zero of these shifts is unsure by about that much, and those from the blank were mostly more negative than the measured ones.", "threshold_shift_of_all_cells_V": {"mean": -0.976, "standard_error": 0.083, "cells": 127, "mean_from_the_stack_with_no_layer": -0.716}, "r2SCAN": {"vacuum_step_hafnia_less_silica_eV": 0.291, "slab_gap_eV": 3.403, "highest_filled_state_shares": {"O": 0.95, "Si": 0.0, "Hf": 0.04, "La": 0.0, "Sr": 0.0}, "lowest_empty_state_shares": {"O": 0.59, "Si": 0.08, "Hf": 0.03, "La": 0.19, "Sr": 0.11}, "threshold_shift_V": -2.12, "largest_force_left_eV_per_angstrom": 0.901, "dopants": {"La": {"effective_coordination_number": 4.9, "oxygen_bond_angstrom": 2.395, "share_of_its_oxygens_on_Si": 0.44, "share_of_its_oxygens_on_Hf": 0.44}, "Sr": {"effective_coordination_number": 5.2, "oxygen_bond_angstrom": 2.512, "share_of_its_oxygens_on_Si": 0.33, "share_of_its_oxygens_on_Hf": 0.57}}, "Si_O_Si_bridges": 46, "oxygens_on_one_Si": 5, "O_O_bonds": 0}, "structure_from_the_learned_potentials": {"cell_angstrom": [10.5, 10.5, 29.0], "elements": "O O Si O O Si O O O O Si Si O Si O O Si Si Si O Si O O O Si Si O O O O Si Si O O O O Si O O O O O Si O Si Si O Si O O O O Si O O O O O O O O Si O Si Si Si O O Si O O O O O Hf O O O O O O Hf Hf Hf Hf O Hf Hf O O O O O O O Hf O Hf O O O O O O Hf O Hf Hf O O Hf O Hf O O O O O Hf Hf Hf O O Hf O O O Hf O O O Hf Hf O O Hf O O O O Hf Hf O O O La O O Sr O O O O O O La La Sr Sr La Sr O", "tags": "100111001101111001110010100101000110100000010100001100010110011111110101211221212111122111112222212112211222112221221111111122221112212212112222111111111111111111", "positions_angstrom": [[2.195, 6.056, 12.259], [4.109, 6.675, 7.243], [1.584, 4.051, 7.767], [7.173, 9.784, 12.426], [7.354, 5.742, 10.963], [1.638, 2.799, 10.224], [2.352, 7.379, 5.49], [8.678, 5.124, 7.384], [2.033, 1.511, 9.334], [8.77, 3.495, 9.484], [1.629, 8.667, 6.211], [8.64, 5.676, 12.013], [0.889, 8.398, 12.353], [1.877, 8.782, 9.364], [3.59, 10.17, 13.964], [1.655, 8.47, 7.837], [7.398, 9.168, 8.3], [0.707, 9.896, 11.65], [8.102, 10.403, 11.294], [4.414, 1.69, 12.584], [3.836, 0.393, 6.068], [2.869, 3.189, 7.299], [4.242, 7.256, 13.534], [0.127, 3.354, 7.602], [3.908, 6.01, 12.556], [7.943, 5.652, 6.02], [7.91, 9.407, 5.2], [1.773, 7.356, 10.11], [6.96, 10.434, 7.379], [3.228, 9.649, 9.629], [5.672, 6.67, 7.663], [6.789, 10.482, 5.759], [5.194, 10.15, 5.518], [0.706, 9.694, 10.052], [1.825, 0.445, 12.182], [5.534, 3.272, 6.425], [1.086, 6.969, 11.517], [0.074, 8.82, 5.723], [6.182, 8.06, 8.359], [6.534, 6.389, 6.332], [7.602, 4.289, 5.147], [2.514, 9.981, 5.816], [3.943, 3.288, 6.069], [4.526, 1.497, 10.063], [9.007, 8.393, 5.925], [3.054, 0.972, 13.207], [3.984, 0.674, 7.674], [2.973, 6.073, 6.237], [8.116, 2.613, 7.05], [3.692, 1.853, 5.314], [0.229, 2.569, 11.013], [1.648, 4.182, 9.384], [9.042, 3.619, 7.898], [3.614, 4.779, 5.415], [7.008, 1.477, 5.114], [4.714, 6.155, 11.086], [8.846, 6.849, 5.373], [2.802, 3.088, 11.317], [8.92, 4.024, 12.097], [8.65, 8.45, 7.524], [5.913, 5.393, 8.631], [3.456, 0.703, 9.171], [8.203, 1.548, 11.133], [9.104, 2.879, 10.935], [4.402, 2.624, 11.242], [5.884, 5.277, 10.344], [10.133, 6.229, 11.415], [5.514, 3.724, 10.797], [7.038, 2.917, 5.884], [7.866, 9.72, 9.798], [1.665, 5.462, 6.988], [2.41, 1.951, 14.334], [0.394, 5.936, 23.879], [6.393, 4.199, 18.174], [2.552, 4.152, 19.747], [8.035, 7.677, 21.871], [5.314, 0.682, 22.066], [1.157, 1.019, 17.892], [8.079, 2.425, 23.825], [6.323, 7.676, 18.179], [0.389, 2.436, 23.884], [5.133, 9.336, 18.462], [2.438, 7.675, 19.741], [10.441, 5.873, 18.646], [7.486, 1.215, 16.403], [0.387, 9.438, 23.886], [6.787, 4.176, 23.452], [5.173, 5.934, 18.439], [3.792, 7.637, 18.259], [6.381, 0.546, 18.154], [4.953, 5.915, 16.396], [7.73, 9.986, 15.356], [8.035, 4.174, 21.867], [8.079, 9.422, 23.831], [5.314, 4.182, 22.062], [1.537, 7.687, 23.457], [0.064, 0.684, 22.069], [2.467, 0.675, 19.75], [2.785, 7.693, 21.87], [3.922, 2.424, 20.201], [6.661, 2.393, 19.923], [8.035, 0.673, 21.873], [5.314, 7.685, 22.064], [9.196, 2.429, 20.212], [5.202, 2.423, 18.485], [0.062, 7.686, 22.07], [4.199, 2.432, 22.352], [6.785, 7.677, 23.455], [3.8, 0.722, 18.197], [6.671, 5.926, 19.966], [1.535, 0.686, 23.46], [8.084, 5.921, 23.826], [9.45, 2.431, 22.354], [4.568, 9.345, 16.331], [5.638, 2.43, 23.879], [2.83, 9.438, 23.83], [9.08, 4.229, 18.185], [1.452, 9.438, 19.693], [7.747, 4.185, 19.768], [7.782, 7.663, 19.697], [10.419, 2.507, 18.579], [2.003, 5.257, 15.296], [6.606, 9.392, 19.969], [7.772, 0.58, 19.773], [2.786, 4.184, 21.866], [2.835, 5.937, 23.821], [2.832, 2.44, 23.828], [9.452, 5.93, 22.353], [3.917, 5.856, 20.147], [5.682, 2.242, 16.399], [3.935, 9.446, 20.171], [9.448, 9.433, 22.357], [6.784, 0.677, 23.457], [0.656, 9.275, 15.475], [5.642, 5.93, 23.876], [4.202, 5.933, 22.348], [9.19, 5.896, 20.263], [0.064, 4.181, 22.068], [1.377, 5.917, 20.102], [8.866, 1.052, 17.995], [1.54, 4.184, 23.455], [4.198, 9.434, 22.355], [5.637, 9.43, 23.883], [2.785, 0.691, 21.873], [9.001, 7.27, 18.076], [5.58, 9.048, 14.234], [9.65, 10.19, 12.038], [1.245, 7.292, 17.944], [1.306, 4.025, 13.474], [9.098, 9.455, 20.132], [8.472, 6.415, 13.432], [1.361, 2.405, 20.042], [4.091, 4.564, 13.186], [8.442, 2.664, 15.621], [1.084, 4.166, 18.227], [2.83, 7.081, 16.012], [2.61, 0.238, 16.16], [4.041, 3.861, 15.495], [10.295, 9.362, 17.936], [9.387, 8.823, 14.259], [7.607, 4.756, 16.138], [3.851, 4.029, 18.164]]}, "structure_after_r2SCAN": {"cell_angstrom": [10.5, 10.5, 29.0], "elements": "O O Si O O Si O O O O Si Si O Si O O Si Si Si O Si O O O Si Si O O O O Si Si O O O O Si O O O O O Si O Si Si O Si O O O O Si O O O O O O O O Si O Si Si Si O O Si O O O O O Hf O O O O O O Hf Hf Hf Hf O Hf Hf O O O O O O O Hf O Hf O O O O O O Hf O Hf Hf O O Hf O Hf O O O O O Hf Hf Hf O O Hf O O O Hf O O O Hf Hf O O Hf O O O O Hf Hf O O O La O O Sr O O O O O O La La Sr Sr La Sr O", "tags": "100111001101111001110010100101000110100000010100001100010110011111110101211221212111122111112222212112211222112221221111111122221112212212112222111111111111111111", "positions_angstrom": [[2.187, 5.712, 12.13], [4.109, 6.675, 7.243], [1.584, 4.051, 7.767], [7.161, 9.562, 12.36], [7.386, 5.634, 10.884], [1.57, 2.668, 10.157], [2.352, 7.379, 5.49], [8.678, 5.124, 7.384], [1.969, 1.416, 9.227], [8.705, 3.423, 9.458], [1.629, 8.667, 6.211], [8.722, 5.538, 11.842], [0.883, 8.131, 12.224], [1.962, 8.698, 9.354], [3.649, 9.767, 13.673], [1.655, 8.47, 7.837], [7.398, 9.168, 8.3], [0.682, 9.657, 11.574], [8.087, 10.268, 11.294], [4.324, 1.592, 12.646], [3.836, 0.393, 6.068], [2.869, 3.189, 7.299], [4.228, 6.592, 13.56], [0.127, 3.354, 7.602], [3.869, 5.591, 12.379], [7.943, 5.652, 6.02], [7.91, 9.407, 5.2], [1.983, 7.233, 10.061], [6.96, 10.434, 7.379], [3.267, 9.618, 9.618], [5.672, 6.67, 7.663], [6.789, 10.482, 5.759], [5.194, 10.15, 5.518], [0.687, 9.485, 9.985], [1.813, 0.195, 12.058], [5.534, 3.272, 6.425], [1.162, 6.72, 11.368], [0.074, 8.82, 5.723], [6.182, 8.06, 8.359], [6.534, 6.389, 6.332], [7.602, 4.289, 5.147], [2.514, 9.981, 5.816], [3.943, 3.288, 6.069], [4.382, 1.536, 10.181], [9.007, 8.393, 5.925], [3.052, 0.633, 13.097], [3.984, 0.674, 7.674], [2.973, 6.073, 6.237], [8.116, 2.613, 7.05], [3.692, 1.853, 5.314], [0.135, 2.382, 10.877], [1.645, 4.105, 9.387], [9.042, 3.619, 7.898], [3.614, 4.779, 5.415], [7.008, 1.477, 5.114], [4.714, 6.013, 11.01], [8.846, 6.849, 5.373], [2.591, 2.898, 11.364], [8.934, 3.888, 12.044], [8.65, 8.45, 7.524], [5.913, 5.393, 8.631], [3.457, 0.705, 9.195], [8.16, 1.417, 11.165], [9.034, 2.735, 10.875], [4.3, 2.741, 11.431], [5.915, 5.145, 10.284], [10.191, 6.022, 11.143], [5.549, 3.598, 10.636], [7.038, 2.917, 5.884], [7.884, 9.667, 9.773], [1.665, 5.462, 6.988], [2.266, 1.406, 14.302], [0.229, 4.913, 23.646], [6.282, 3.157, 17.923], [2.41, 3.155, 19.524], [7.87, 6.654, 21.638], [5.149, -0.341, 21.833], [1.036, 0.022, 17.716], [7.914, 1.402, 23.592], [6.217, 6.694, 17.95], [0.224, 1.413, 23.651], [5.01, 8.362, 18.256], [2.307, 6.674, 19.526], [10.334, 4.867, 18.442], [7.299, 0.5, 16.227], [0.222, 8.415, 23.653], [6.622, 3.153, 23.219], [5.042, 4.921, 18.252], [3.705, 6.641, 18.064], [6.256, -0.413, 17.933], [4.96, 4.969, 16.207], [7.584, 9.297, 15.2], [7.87, 3.151, 21.634], [7.914, 8.399, 23.598], [5.149, 3.158, 21.829], [1.372, 6.664, 23.224], [-0.101, -0.339, 21.835], [2.298, -0.336, 19.546], [2.62, 6.67, 21.637], [3.755, 1.428, 19.963], [6.498, 1.389, 19.712], [7.87, -0.35, 21.639], [5.149, 6.662, 21.831], [9.034, 1.406, 19.988], [5.022, 1.427, 18.289], [-0.103, 6.663, 21.837], [4.034, 1.409, 22.118], [6.62, 6.654, 23.222], [3.673, -0.301, 18.031], [6.531, 4.909, 19.711], [1.37, -0.337, 23.227], [7.919, 4.898, 23.592], [9.285, 1.408, 22.121], [4.378, 8.413, 16.078], [5.473, 1.407, 23.646], [2.665, 8.415, 23.597], [8.972, 3.231, 18.003], [1.295, 8.423, 19.492], [7.608, 3.158, 19.55], [7.654, 6.666, 19.455], [10.291, 1.517, 18.385], [2.098, 4.491, 14.937], [6.454, 8.405, 19.744], [7.636, -0.408, 19.535], [2.62, 3.161, 21.633], [2.67, 4.914, 23.588], [2.667, 1.416, 23.595], [9.287, 4.907, 22.12], [3.765, 4.848, 19.924], [5.334, 1.157, 16.17], [3.78, 8.422, 19.946], [9.283, 8.41, 22.124], [6.618, -0.346, 23.224], [0.67, 8.52, 15.315], [5.476, 4.907, 23.643], [4.037, 4.91, 22.115], [9.041, 4.913, 20.027], [-0.101, 3.158, 21.835], [1.236, 4.91, 19.9], [8.737, 0.143, 17.736], [1.374, 3.161, 23.222], [4.032, 8.411, 22.122], [5.472, 8.406, 23.65], [2.62, -0.332, 21.64], [8.855, 6.195, 17.787], [5.531, 8.536, 14.042], [9.646, 10.001, 11.973], [1.132, 6.301, 17.733], [0.964, 3.36, 13.394], [8.942, 8.433, 19.848], [8.634, 6.32, 13.242], [1.206, 1.418, 19.847], [4.226, 4.022, 12.675], [8.113, 2.023, 15.411], [0.971, 3.167, 17.982], [2.857, 6.294, 15.838], [2.545, -0.474, 15.949], [4.089, 3.033, 15.164], [10.197, 8.362, 17.706], [9.358, 8.404, 14.046], [7.571, 4.236, 16.151], [3.729, 3.067, 17.94]]}, "run_times": ["melt and quench of 2 cells with the learned potential PET-MAD, 64 runs (162 atoms): 2,197 to 5,242 s each on 4 vCPUs (AMD EPYC, Intel Xeon).", "r²SCAN relaxation, 128 runs (162 atoms): 117 to 1,333 s each on 16 vCPUs (AMD EPYC, Intel Xeon).", "HSE06 single point, 4 runs (162 atoms): 443 to 691 s each on 16 vCPUs (AMD EPYC)."]}